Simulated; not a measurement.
{"material": "amorphous Sn₇₂Al₁₉Ga₉ oxide", "family": "amorphous oxide semiconductors", "design": {"base": "Sn", "second": "Al", "second_percent": 19, "third": "Ga", "third_percent": 9, "fourth": null, "fourth_percent": 0}, "nominal_atomic_percent": {"Al": 6.64, "Ga": 3.15, "O": 65.03, "Sn": 25.17}, "method": "One cell of this glass, which learned potentials quenched from the melt and DFT then relaxed. One cell's values scatter about the glass's. Springs kept the hot anions from pairing. So fast a quench leaves more disorder than a real glass has, and the composition may really crystallise or unmix. VASP then calculated the cells in r²SCAN+rVV10 at one k-point, without spin. A cell counts as relaxed if no force is over 0.15 eV/Å. A learned potential proposes how the ions follow a strain or a field, and directions in which it slides are pinned. That can leave one cell's modulus a fifth too high. The moduli are Voigt's averages, an upper bound. Neighbours are counted within 1.32 times the cation's usual distance to its three nearest anions, and their means are over the cations. The mean bond length averages each kind of bond's median. The formation energy is from the elements' crystals and molecules, whose runs had their own cutoff and k-meshes, with no correction. The electrons' responses are plain r²SCAN's. The spectrum is of independent electrons on a finer mesh, with the empty bands raised by HSE06's shift. Tauc's line is fitted where α is 30,000 to 200,000 per cm, and no gap is given where it ends well below the cells' lowest transitions. The index is at 633 nm, from ε∞ in a finite field, with that spectrum's dispersion.", "check_against_measurements": {"summary": "Against measurements on dense films and bulk glasses of oxides and oxynitrides, this method's mean error, and its root-mean-square error in a change, were: density 1% low and 5% (45 cases); Young's modulus 18% low and 21% (29 cases); index 1% high and 3% (34 cases); dielectric constant κ 3% low and 37% (76 cases); Tauc gap 13% low and 23% (31 cases, and 1 with no value). Over amorphous materials of all sorts, they were 1% high and 2% for 50 bond lengths, and 1% high and 13% for 53 coordination numbers. No formation energy or thermal conductivity was compared.", "properties": {"density": {"bar": "met", "least_change_taken_as_resolved": "12%"}, "Young's modulus": {"bar": "missed, with an error in a change of 21% (23% among films), against a bar of 11% and 64% for predicting no change", "least_change_taken_as_resolved": "26%"}, "refractive index": {"bar": "missed, with an error in a change of 4.1% among films, against a bar of 3.5% and 19% for predicting no change", "least_change_taken_as_resolved": "7%"}, "dielectric constant κ": {"bar": "missed, with an error in a change of 37% (45% among films), against a bar of 15% and 90% for predicting no change", "least_change_taken_as_resolved": "57%"}, "mean bond length": {"bar": "missed, with an error in a change of 2.7% among films, against a bar of 2% and 22% for predicting no change", "least_change_taken_as_resolved": "4%"}, "mean coordination number": {"bar": "missed, with an error in a change of 13% (15% among films), against a bar of 10% and 69% for predicting no change", "least_change_taken_as_resolved": "17%"}}}, "atoms_in_the_cell": {"Al": 7, "Ga": 3, "O": 67, "Sn": 26}, "density_g_per_cm3": 6.066, "youngs_modulus_gpa": 138.456, "mean_coordination": 5.556, "mean_bond_length_angstrom": 2.022, "formation_energy_ev_per_atom": -2.003, "bulk_modulus_gpa": 127.727, "shear_modulus_gpa": 52.472, "failures": [], "structure_from_the_learned_potential": {"cubic_cell_side_angstrom": 10.781, "positions_angstrom": {"Al": [[0.08, 0.429, 9.903], [8.512, 8.535, 2.906], [3.057, 8.409, 1.052], [9.006, 6.196, 5.598], [4.389, 5.971, 2.894], [4.59, 3.719, 0.769], [6.031, 7.788, 1.363]], "Ga": [[10.263, 2.189, 1.751], [7.438, 9.955, 10.513], [7.5, 4.371, 7.25]], "O": [[8.661, 0.381, 6.549], [2.753, 3.763, 0.718], [10.607, 3.569, 8.248], [1.181, 5.152, 9.836], [3.334, 10.108, 0.976], [4.499, 5.326, 10.348], [2.992, 4.141, 8.359], [5.519, 5.899, 4.292], [6.737, 7.816, 6.06], [9.226, 1.129, 9.254], [6.101, 3.474, 10.57], [5.856, 8.997, 0.052], [0.958, 1.201, 8.41], [2.718, 9.741, 6.947], [6.575, 9.685, 8.034], [6.618, 2.215, 3.319], [3.123, 1.75, 9.691], [9.55, 7.51, 1.595], [7.655, 2.468, 7.654], [10.659, 5.662, 6.154], [4.626, 1.976, 1.436], [6.738, 8.109, 2.921], [3.43, 7.817, 10.117], [2.712, 5.639, 3.197], [10.622, 1.762, 5.592], [6.494, 7.129, 8.866], [0.432, 1.976, 0.067], [0.348, 6.27, 3.409], [10.606, 10.149, 0.5], [2.398, 8.748, 2.969], [7.044, 6.491, 0.826], [3.26, 2.924, 3.681], [8.743, 6.919, 4.012], [3.069, 0.469, 4.348], [4.08, 7.248, 7.737], [2.63, 2.207, 6.479], [8.63, 9.063, 9.522], [1.071, 1.947, 2.729], [0.461, 9.524, 8.911], [8.028, 4.381, 9.215], [1.337, 7.774, 0.789], [5.138, 4.524, 2.25], [7.965, 9.939, 4.149], [1.352, 6.943, 8.059], [8.506, 1.962, 1.007], [9.671, 6.795, 9.511], [9.363, 1.227, 3.252], [3.377, 5.311, 5.952], [8.49, 6.041, 7.334], [1.64, 7.719, 5.452], [0.719, 10.117, 5.544], [10.113, 9.291, 3.378], [4.922, 1.757, 7.657], [5.624, 0.122, 5.5], [8.046, 9.839, 1.481], [7.962, 4.6, 5.411], [7.991, 4.365, 2.533], [5.671, 10.63, 2.899], [6.514, 0.775, 10.259], [10.652, 4.139, 1.76], [4.183, 10.361, 9.058], [5.705, 4.91, 7.271], [9.604, 8.255, 6.625], [4.379, 7.372, 1.817], [1.052, 3.934, 4.438], [5.365, 3.045, 5.201], [4.379, 8.268, 4.922]], "Sn": [[2.945, 6.075, 9.163], [1.639, 3.17, 9.756], [10.409, 8.371, 10.444], [6.613, 0.735, 7.081], [6.584, 4.17, 3.9], [9.91, 1.831, 7.467], [9.416, 5.63, 2.475], [0.616, 8.06, 2.624], [0.794, 8.694, 7.121], [2.677, 9.378, 4.87], [7.593, 0.731, 2.466], [9.737, 10.752, 4.811], [1.829, 3.904, 2.478], [6.109, 9.22, 4.499], [4.187, 3.542, 6.779], [2.996, 0.744, 7.881], [6.505, 5.456, 10.067], [5.048, 6.599, 6.117], [4.415, 0.588, 0.047], [1.668, 2.004, 4.702], [7.742, 2.441, 9.986], [4.977, 8.554, 9.003], [1.6, 5.747, 5.031], [4.703, 1.533, 3.581], [8.006, 8.066, 7.845], [10.575, 5.584, 8.259]]}}, "structure_relaxed_by_dft": {"cubic_cell_side_angstrom": 10.765, "positions_angstrom": {"Al": [[0.083, 0.418, 9.887], [8.497, 8.513, 2.913], [3.053, 8.399, 1.07], [8.997, 6.142, 5.573], [4.39, 5.964, 2.895], [4.595, 3.715, 0.766], [6.033, 7.771, 1.356]], "Ga": [[10.254, 2.172, 1.748], [7.442, 9.938, 10.495], [7.487, 4.37, 7.25]], "O": [[8.633, 0.392, 6.532], [2.76, 3.768, 0.73], [10.592, 3.561, 8.224], [1.17, 5.149, 9.84], [3.316, 10.101, 0.982], [4.49, 5.317, 10.32], [2.976, 4.145, 8.347], [5.519, 5.89, 4.293], [6.72, 7.822, 6.043], [9.214, 1.121, 9.239], [6.094, 3.47, 10.533], [5.854, 8.977, 0.05], [0.949, 1.167, 8.378], [2.728, 9.722, 6.935], [6.549, 9.686, 8.007], [6.618, 2.203, 3.333], [3.113, 1.752, 9.682], [9.519, 7.506, 1.591], [7.62, 2.466, 7.661], [10.645, 5.645, 6.154], [4.633, 1.98, 1.437], [6.727, 8.088, 2.917], [3.42, 7.812, 10.112], [2.716, 5.636, 3.204], [10.593, 1.767, 5.574], [6.482, 7.134, 8.838], [0.436, 1.968, 0.056], [0.348, 6.246, 3.39], [10.583, 10.131, 0.511], [2.398, 8.729, 2.959], [7.047, 6.468, 0.818], [3.263, 2.926, 3.69], [8.721, 6.884, 4.004], [3.068, 0.465, 4.336], [4.06, 7.245, 7.724], [2.615, 2.206, 6.465], [8.624, 9.045, 9.483], [1.09, 1.927, 2.714], [0.478, 9.502, 8.916], [8.043, 4.385, 9.206], [1.338, 7.75, 0.785], [5.143, 4.52, 2.248], [7.95, 9.918, 4.148], [1.338, 6.933, 8.053], [8.492, 1.962, 0.997], [9.649, 6.75, 9.546], [9.353, 1.22, 3.248], [3.365, 5.309, 5.946], [8.474, 6.064, 7.313], [1.627, 7.709, 5.437], [0.732, 10.128, 5.533], [10.101, 9.257, 3.406], [4.9, 1.756, 7.645], [5.61, 0.144, 5.468], [8.043, 9.817, 1.483], [7.96, 4.565, 5.409], [7.999, 4.333, 2.542], [5.651, 10.608, 2.875], [6.504, 0.774, 10.244], [10.643, 4.126, 1.742], [4.165, 10.349, 9.047], [5.692, 4.915, 7.282], [9.604, 8.292, 6.616], [4.382, 7.358, 1.813], [1.039, 3.92, 4.433], [5.369, 3.046, 5.213], [4.368, 8.253, 4.907]], "Sn": [[2.928, 6.078, 9.159], [1.65, 3.18, 9.767], [10.393, 8.349, 10.429], [6.588, 0.748, 7.062], [6.577, 4.159, 3.895], [9.91, 1.821, 7.454], [9.401, 5.62, 2.442], [0.612, 8.045, 2.617], [0.805, 8.69, 7.114], [2.671, 9.362, 4.858], [7.584, 0.731, 2.453], [9.717, 10.729, 4.81], [1.83, 3.9, 2.486], [6.091, 9.213, 4.479], [4.171, 3.544, 6.769], [2.984, 0.748, 7.868], [6.494, 5.457, 10.026], [5.036, 6.599, 6.113], [4.406, 0.588, 0.054], [1.661, 1.987, 4.688], [7.731, 2.432, 9.961], [4.96, 8.548, 8.989], [1.591, 5.735, 5.023], [4.701, 1.531, 3.58], [7.978, 8.085, 7.793], [10.541, 5.575, 8.259]]}}, "run_times": ["melt and quench on the learned potential PET-MAD-S 1.6 (with VASP's single points, to correct its pressure), 6 runs (100 to 103 atoms): 2,192 to 3,710 s each on 16 vCPUs (AMD EPYC, Intel Xeon).", "r²SCAN+rVV10 relaxation in VASP, 6 runs (100 to 103 atoms): 725 to 851 s each on 16 vCPUs (AMD EPYC, Intel Xeon).", "r²SCAN response to a field in VASP, 4 runs (100 to 103 atoms): 2,533 to 3,482 s each on 16 vCPUs (AMD EPYC).", "r²SCAN+rVV10 force constants in VASP, 4 runs (100 to 103 atoms): 1,398 to 1,709 s each on 16 vCPUs (AMD EPYC, Intel Xeon).", "r²SCAN+rVV10 elastic constants in VASP, 6 runs (100 to 103 atoms): 2,372 to 4,197 s each on 16 vCPUs (AMD EPYC).", "HSE06 levels in VASP, 4 runs (100 to 103 atoms): 211 to 386 s each on 16 vCPUs (AMD EPYC, Intel Xeon).", "r²SCAN optical spectrum in VASP, 4 runs (100 to 103 atoms): 1,536 to 2,420 s each on 16 vCPUs (AMD EPYC)."]}